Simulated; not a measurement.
{"formula": "Na2PuSbSe4", "space_group": "P2/m", "property": "band gap", "method": {"name": "HSE06, without phonons or spin–orbit coupling", "program": "dft", "known_error": "We have no test on such magnets, and in our tests on four magnetic dioxides of actinides HSE06 missed the measured gap by 0.3 eV on average."}, "notes": ["The least direct gap is taken within one spin.", "HSE06 with spin–orbit coupling isn't set up here for magnets.", "Spin–orbit coupling, which is left out, splits a partly filled f shell, and may change this gap markedly.", "Coordinates of k are in the reciprocal axes of the conventional cell.", "The remaining notes are on the crystal's structure and ground state.", "A partly filled 5f shell has several states in r²SCAN, and a calculation can end in one that is up to 0.1 eV per atom above the lowest, with another gap and another ranking of the magnetic orders.", "r²SCAN puts the filled 5f levels of plutonium too high and the empty ones too low, so the real gap may be much wider than r²SCAN's.", "r²SCAN+rVV10 can choose the wrong magnetic order, or give one to a crystal that really has none."], "caution": "The crystal's structure or ground state is in some doubt; see the notes after the results.", "values": {"band_gap_eV": 1.34, "gap_type": "between opposite spins", "valence_top_at": "zone-boundary point k = (0, 0.5, 0)", "conduction_bottom_at": "zone-boundary point k = (0, 0, 0.5)", "least_direct_gap_eV": 1.69, "least_direct_gap_at": "zone-boundary point k = (0, 0, 0.5)", "band_gap_with_spin_orbit_eV": null}, "structure": {"cell": {"a": 7.262, "b": 4.163, "c": 7.273, "beta": 109.34}, "sites": [["Na", "1a", 0, 0, 0], ["Na", "1e", 0.5, 0.5, 0], ["Pu", "1f", 0, 0.5, 0.5], ["Sb", "1g", 0.5, 0, 0.5], ["Se", "2m", 0.2492, 0, 0.7352], ["Se", "2n", 0.2583, 0.5, 0.2625]], "relaxed_in": "r²SCAN+rVV10", "starting_structure": "a calculated one from the Alexandria database"}, "ground_state": {"method": "r²SCAN+rVV10", "program": "dft", "energy_above_hull_meV_per_atom": 14, "band_gap_eV": 0.82, "magnetic_order": "ferromagnetic", "kind_of_order_is_decided_in_this_method": false}, "notes_on_the_results": {"notes": ["The valence top is in the majority spin, and the conduction bottom in the other.", "The remaining notes are on the crystal's structure and ground state.", "The ground state's moments on plutonium are the spins alone, without the orbital moments that spin–orbit coupling brings. The real moments on plutonium, and their order, may be quite different, or they may vanish.", "The magnetic order is undecided, since the lowest states are too close to rank with confidence.", "The gap depends on the order: in r²SCAN+rVV10 and on the same k-points, another state, with opposed spins and no net moment, has a gap that is 0.09 eV wider."]}, "run_times": {"this_property": ["HSE06 single point with band energies, 2 runs (8 atoms, 45 k-points, bands at 12 k-points, spin-polarised): 5.2 to 5.5 min each on 16 vCPUs (Intel Xeon).", "PBEsol+U single point, 2 runs (8 atoms, 12 k-points, spin-polarised): 9 to 13 s each on 4 vCPUs (Intel Xeon).", "PBEsol+U search for the lowest filling of the orbitals (8 atoms, 12 k-points, spin-polarised, light settings): 37 s on 4 vCPUs (Intel Xeon).", "Together these used 2.9 vCPU-hours."]}}